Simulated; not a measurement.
{"formula": "FeRhSb6", "space_group": "C2/m", "property": "Mössbauer parameters", "of": {"nucleus": "121Sb"}, "method": {"name": "r²SCAN", "program": "dft", "known_error": "In our tests its isomer shifts missed 16 measured ones by 0.5 mm/s on average, and its quadrupole couplings missed 83 measured ones of various elements, three of them Sb's, by 10% in the median."}, "notes": ["The parameters are for atoms at rest. Velocities are for the γ ray of 37.13 keV. The coupling is eQVzz, for the ground level's tabulated quadrupole moment Q of −543 mb (Stone, IAEA, INDC(NDS)-0833, 2021). A site's number counts its element's sites in the structure's order.", "The hyperfine field rests on the calculated magnetic order, leaves out its orbital and dipolar parts, and isn't given as a value. At Sb in Pd₂MnSb it was 15% too large (Phys. Rev. C 13, OSTI 7362589).", "The isomer shift is against InSb, from the density at the nucleus by a straight line that is fitted to the measured shifts of 16 sites. In our tests that line put InSb itself at +0.47 mm/s, and not at zero. How well it ranks similar crystals hasn't been tested.", "Spin–orbit coupling is left out, which can move the gradients at and beside Sb. In our tests it moved some heavy elements' by next to nothing, and Bi's in Bi₂Se₃ by over half.", "The gradients are those of the magnetic state, whose order, uneven filling of the orbitals or slight distortion can give a site a gradient or an asymmetry that the structure's symmetry forbids.", "Where the asymmetry is near 1, the signs and Vzz's axis say little.", "The remaining notes are on the crystal's structure and ground state.", "r²SCAN puts the magnetic metals Cr, Fe and Co too low in energy beside many of their compounds, so one that has been made can seem unstable, most of all where that element is among its competing phases.", "r²SCAN can give a metal moments that are too large, or that the real one lacks, and can choose the wrong order."], "values": {"sites": {"Sb1": {"isomer_shift_mm_per_s": -0.66, "quadrupole_coupling_mm_per_s": 8.06, "Vzz_1e21_V_per_m2": -18.4, "asymmetry": 0.83, "Vzz_axis": "along b", "contact_hyperfine_field_T": null}, "Sb2": {"isomer_shift_mm_per_s": -0.56, "quadrupole_coupling_mm_per_s": 7.23, "Vzz_1e21_V_per_m2": -16.5, "asymmetry": 0.55, "Vzz_axis": "along b", "contact_hyperfine_field_T": null}, "Sb3": {"isomer_shift_mm_per_s": -0.61, "quadrupole_coupling_mm_per_s": 7.64, "Vzz_1e21_V_per_m2": -17.4, "asymmetry": 0.65, "Vzz_axis": "at 23° to its shortest bond (to Fe)", "contact_hyperfine_field_T": null}, "Sb4": {"isomer_shift_mm_per_s": -0.63, "quadrupole_coupling_mm_per_s": 7.79, "Vzz_1e21_V_per_m2": -17.8, "asymmetry": 0.66, "Vzz_axis": "at 23° to its shortest bond (to Fe)", "contact_hyperfine_field_T": null}}, "mean_isomer_shift_mm_per_s": -0.61}, "structure": {"cell": {"a": 13.119, "b": 9.258, "c": 9.252, "beta": 135.18}, "sites": [["Fe", "4e", 0.25, 0.25, 0], ["Rh", "4f", 0.25, 0.25, 0.5], ["Sb", "4i", 0.1622, 0, 0.3146], ["Sb", "4i", 0.1598, 0, 0.0006], ["Sb", "8j", 0.0038, 0.3442, 0.8427], ["Sb", "8j", 0.1564, 0.161, 0.6594]], "relaxed_in": "r²SCAN", "starting_structure": "a calculated one from the Alexandria database"}, "ground_state": {"method": "r²SCAN", "program": "dft", "energy_above_hull_meV_per_atom": 26, "magnetic_order": "antiferromagnetic"}, "notes_on_the_results": {"notes": ["At Sb1 the calculation gives a contact hyperfine field of zero.", "At Sb2 the calculation gives a contact hyperfine field of zero.", "At Sb3 the calculation gives a contact hyperfine field of size 1.0 T.", "At Sb4 the calculation gives a contact hyperfine field of size 1.5 T.", "By Löwdin's projections, Sb1's valence shell holds 1.68 s and 3.22 p electrons, of which the p orbital along the axis of Vzz holds 1.18 electrons, and the two across it 1.02 each on average; Sb3's valence shell holds 1.70 s and 3.29 p electrons, of which the p orbital along the axis of Vzz holds 1.20 electrons, and the two across it 1.05 each on average; Sb4's valence shell holds 1.70 s and 3.29 p electrons, of which the p orbital along the axis of Vzz holds 1.20 electrons, and the two across it 1.04 each on average. These counts move charge from anions to cations, so they compare only between sites with like neighbours, and to about 0.03 electron. In our tests an imbalance of under 0.2 electron followed the gradient poorly. In a few test crystals an s electron was worth about −19 mm/s of shift, and a p electron +1."]}, "run_times": {"this_property": ["r²SCAN single point with electric field gradients, 2 runs (32 atoms, spin-polarised): 1.8 min (96 k-points) and 2.5 min (128 k-points) on 16 vCPUs (AMD EPYC).", "r²SCAN single point (32 atoms, 128 k-points, spin-polarised): 3.9 min on 16 vCPUs (AMD EPYC).", "Together these used 2.2 vCPU-hours."]}}